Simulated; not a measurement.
{"molecule": "SnH3Et", "what": "The cross section and rate for the ionisation of ethyltrihydridotin by electrons, with its polarisability, in the gas", "formula": "C2H8Sn", "ligands": {"Et": "ethyl"}, "about": "Each species is calculated as one molecule in vacuum, in its lowest form found. Molecules are chosen to fill series, and some have never been made.", "series": ["The ions of MH3Et, in the gas", "The ions of SnEtX3, in the gas", "The ions of SnH3X, in the gas", "The ions of SnHₙEt, in the gas", "The ions of SnH₄₋ₙEtₙ, in the gas"], "method": {"structure": "The lowest form found of the neutral, a singlet, from starts that the learned potential OrbMol-v2 proposed. It was relaxed in ωB97X-D3(BJ), in PySCF.", "cross_section": "The binary-encounter-Bethe (BEB) model of Kim and Rudd (Phys. Rev. A 50, 3954), a formula with no fitted constant, on the binding and kinetic energies of Hartree–Fock orbitals from PySCF 2.15.1. Those are in def2-TZVP. The level with the largest share (96%) of the orbital that ωB97X-D3(BJ)'s ion lacks is moved to ωB97M-V's vertical ionisation energy, as is any that lies above that, and the others keep Hartree–Fock's energies, which are often too deep. The rates depend strongly on those levels, so they're rougher than the peak. It's the total over all the ions that a collision gives, but leaves out excitation followed by autoionisation. Orbitals of like energies are listed together. Atoms beyond Ne have that basis uncontracted, and SBKJC core potentials, after Huo and Kim (Chem. Phys. Lett. 319, 576). Ionisation from those cores is left out.", "on_G₀W₀'s_levels": "The same sum, on ωB97X-D3(BJ)'s orbitals in that basis, with their binding energies from PySCF's G₀W₀ (density-fitted, by analytic continuation), and with no level moved. Each estimates a band of the photoelectron spectrum, without spin–orbit coupling, though beyond about 20 eV a real band often breaks up into satellites. Levels that DFT puts deeper than 40 eV only keep DFT's energies, and are marked so. A level's make-up is Löwdin's, in the free atoms' orbitals.", "dipole_and_polarisability": "ωB97M-V without its VV10 term, in PySCF, with all electrons in x2c-TZVPPall and diffuse functions. The polarisability is the electronic part alone, from the dipole in small static fields."}, "checks_against_measurements": ["On 13 measured peak cross sections of main-group molecules (etchants, CO2 and halides of Si, Ga, Ge and Sn), BEB on Hartree–Fock's levels is off by a mean of 1.54 Å² (20.6%), and it misses the limits that were set beforehand (20% in values, 50% in their differences, and 85% of those with the right sign). Its mean signed error is -9.8%, and its largest is 3.71 Å². Its differences between related molecules are 38% off, and 10 of the 11 that are clearly not zero have the right sign. On those 13, BEB on G₀W₀'s levels is off by 22.7%, and misses the limits too. On 7 more (alcohols, oxides of nitrogen and C2H2), which are too few to judge, the two are off by 12.5% and 20.6%, or 16.1% and 19.5% with a rough value for SiMe4.", "The rates, and the cross sections away from the peak, aren't checked.", "On 240 measured photoelectron bands up to 20 eV, of 50 small closed-shell molecules with no metal (matched in order), G₀W₀ is off by a mean of 0.24 eV (1.6%) and at most 1.0 eV, which passes the limit of 3% that was set beforehand. On 58 measured first bands of closed shells, many with heavy atoms, G₀W₀ is off by a mean of 0.15 eV (1.3%) and at most 0.5 eV, which passes the limit of 3% that was set beforehand. Radicals' aren't checked.", "On 16 measured polarisabilities (of hydrides, halides, three metallocenes and OsO4), ωB97M-V is off by a mean of 0.31 Å³ (3.6%), which passes the limit of 6% that was set beforehand, as do its trends. It had no case like this one, so this counts as unchecked."], "vertical_ionisation_energy_eV": {"ωB97M-V": 9.96, "PBE0-D3(BJ)": 9.81, "r²SCAN-D4": 9.69, "B2GP-PLYP-D3(BJ)": 9.95, "CCSD(T)": 10.05}, "Hartree–Fock_orbitals_[binding_eV,kinetic_eV,electrons]": [[10.6, 24.1, 2, "moved to the ionisation energy"], [11.9, 13.2, 4], [13.6, 27.4, 2], [14.1, 30.8, 2], [15.5, 24.1, 2], [16.6, 23.8, 2], [18.0, 11.3, 2], [22.8, 32.3, 2], [27.7, 34.0, 2], [305.4, 435.9, 4]], "BEB_cross_section_Å²": {"10 eV": 0.00606, "12 eV": 0.345, "15 eV": 1.71, "20 eV": 4.36, "30 eV": 7.95, "50 eV": 10.4, "70 eV": 10.7, "100 eV": 10.1, "200 eV": 7.65, "500 eV": 4.33, "1000 eV": 2.58}, "its_peak": {"eV": 65, "Å²": 10.7}, "BEB_rate_coefficient_for_Maxwellian_electrons_m³_per_s": {"kT = 2 eV": {"value": 2.6e-16, "with_the_methods'_highest_and_lowest_ionisation_energies": [2.5e-16, 2.9e-16]}, "kT = 3 eV": {"value": 2.3e-15, "with_the_methods'_highest_and_lowest_ionisation_energies": [2.2e-15, 2.4e-15]}, "kT = 5 eV": {"value": 1.5e-14, "with_the_methods'_highest_and_lowest_ionisation_energies": [1.5e-14, 1.6e-14]}, "kT = 10 eV": {"value": 7.9e-14, "with_the_methods'_highest_and_lowest_ionisation_energies": [7.9e-14, 8.1e-14]}}, "on_G₀W₀'s_levels": {"G₀W₀_levels_[binding_eV,kinetic_eV,electrons,make-up]": [[10.3, 24.8, 2, "54% C 2p, 23% H 1s"], [11.5, 13.8, 4, "63% H 1s, 32% Sn 5p"], [12.9, 27.6, 2, "50% C 2p, 46% H 1s"], [13.3, 31.1, 2, "72% C 2p, 22% H 1s"], [14.6, 24.7, 2, "59% C 2p, 32% H 1s"], [15.5, 24.1, 2, "64% C 2p, 31% H 1s"], [16.8, 11.7, 2, "42% Sn 5s, 37% H 1s"], [20.4, 32.7, 2, "38% C 2s, 36% H 1s"], [24.2, 34.6, 2, "60% C 2s, 29% H 1s"], [279.4, 435.5, 4, "99% C 1s", "DFT's"]], "BEB_cross_section_Å²": {"12 eV": 0.381, "15 eV": 1.93, "20 eV": 4.86, "30 eV": 8.72, "50 eV": 11.3, "70 eV": 11.5, "100 eV": 10.8, "200 eV": 8.13, "500 eV": 4.58, "1000 eV": 2.73}, "its_peak": {"eV": 64, "Å²": 11.5}, "BEB_rate_coefficient_for_Maxwellian_electrons_m³_per_s": {"kT = 2 eV": 2.8e-16, "kT = 3 eV": 2.5e-15, "kT = 5 eV": 1.7e-14, "kT = 10 eV": 8.7e-14}, "agreement": "Its first level, at 10.25 eV, is 3% above ωB97M-V's vertical ionisation energy without its spin–orbit shift. Its peak is 7% above that on Hartree–Fock's levels, and its rate at kT = 3 eV is 10% above theirs."}, "in_ωB97M-V": {"dipole_moment_D": 0.92, "mean_polarisability_Å³": 10.2}, "atoms_in_ωB97X-D3(BJ)_Å": "Sn 0.000 0.000 0.000; H -1.445 -0.768 0.484; H 1.325 -0.829 0.683; H 0.113 -0.078 -1.701; C -1.226 2.802 0.007; C -0.044 2.047 0.615; H -1.242 3.849 0.326; H -1.185 2.793 -1.086; H -2.180 2.354 0.301; H -0.086 2.072 1.707; H 0.904 2.508 0.325", "run_times": ["ωB97X-D3(BJ) relaxations of a neutral species, with its vibrations, and its single points in four functionals and with spin–orbit coupling, and its ions at that structure, its Hartree–Fock orbitals and its dipole in small fields, in PySCF (11 atoms): 435 s on 4 vCPUs (AMD EPYC).", "ωB97X-D3(BJ) single points of a neutral and its cation, with the neutral's Hartree–Fock orbitals and G0W0 levels, in PySCF (11 atoms): 36 s on 4 vCPUs (Intel Xeon)."]}